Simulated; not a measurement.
{"formula": "LaTiNbO6", "space_group": "Pna2_1", "property": "electric field gradients and quadrupole couplings", "method": {"name": "r²SCAN", "program": "dft", "known_error": "In our tests on 74 crystals, 83 quadrupole couplings of various elements lay typically 10% from the measured ones, and within 25% four times in five, though small ones can be far off."}, "notes": ["The gradients are for atoms at rest. Vzz is the tensor's principal value of largest size. A coupling is the size of eQVzz/h, for the isotope's tabulated quadrupole moment Q (Stone, IAEA, INDC(NDS)-0833, 2021). A site's number counts its element's sites in the structure's order.", "The remaining notes are on the crystal's structure and ground state.", "In a wide-gap oxide of Ti, V, Nb, Ta, Mo or W, the gap in r²SCAN is typically 0 to 15% below the measured edge of absorption, by our tests."], "caution": "Some of these results are doubtful; see the notes after them.", "values": {"sites": {"La": {"Vzz_1e21_V_per_m2": 16.0, "asymmetry": 0.07, "isotope": "139La", "quadrupole_coupling_size_MHz": 79.6, "highest_NQR_line_MHz": 17.1}, "Ti": {"Vzz_1e21_V_per_m2": 1.93, "asymmetry": 0.72, "isotope": "49Ti", "quadrupole_coupling_size_MHz": 11.5, "highest_NQR_line_MHz": 2.33}, "Nb": {"Vzz_1e21_V_per_m2": -4.76, "asymmetry": 0.87, "Vzz_axis": "towards a neighbouring O", "isotope": "93Nb", "quadrupole_coupling_size_MHz": 36.8, "highest_NQR_line_MHz": 5.74}, "O1": {"Vzz_1e21_V_per_m2": -1.31, "asymmetry": 0.57, "isotope": "17O", "quadrupole_coupling_size_MHz": 0.81, "highest_NQR_line_MHz": 0.23}, "O2": {"Vzz_1e21_V_per_m2": -1.5, "asymmetry": 0.35, "isotope": "17O", "quadrupole_coupling_size_MHz": 0.926, "highest_NQR_line_MHz": 0.271}, "O3": {"Vzz_1e21_V_per_m2": 2.09, "asymmetry": 0.42, "isotope": "17O", "quadrupole_coupling_size_MHz": 1.29, "highest_NQR_line_MHz": 0.376}, "O4": {"Vzz_1e21_V_per_m2": -1.99, "asymmetry": 0.3, "isotope": "17O", "quadrupole_coupling_size_MHz": 1.23, "highest_NQR_line_MHz": 0.364}, "O5": {"Vzz_1e21_V_per_m2": -2.14, "asymmetry": 0.76, "isotope": "17O", "quadrupole_coupling_size_MHz": 1.32, "highest_NQR_line_MHz": 0.365}, "O6": {"Vzz_1e21_V_per_m2": 2.3, "asymmetry": 0.98, "isotope": "17O", "quadrupole_coupling_size_MHz": 1.42, "highest_NQR_line_MHz": 0.377}}}, "structure": {"cell": {"a": 10.986, "b": 5.453, "c": 7.567}, "sites": [["La", "4a", 0.0407, 0.0421, 0], ["Ti", "4a", 0.141, 0.5328, 0.2619], ["Nb", "4a", 0.1476, 0.5346, 0.7484], ["O", "4a", 0.0267, 0.2734, 0.7136], ["O", "4a", 0.0275, 0.2716, 0.2847], ["O", "4a", 0.1244, 0.6482, 0.4966], ["O", "4a", 0.1442, 0.4599, -0.0014], ["O", "4a", 0.2091, 0.8662, 0.194], ["O", "4a", 0.212, 0.8715, 0.8015]], "relaxed_in": "r²SCAN", "starting_structure": "a calculated one from the Materials Project"}, "ground_state": {"method": "r²SCAN", "program": "dft", "energy_above_hull_meV_per_atom": 0, "magnetic_order": "none"}, "notes_on_the_results": {"notes": ["By Löwdin's projections, Nb's d orbitals hold 3.03 electrons, and dxy + dx²−y² − (dxz + dyz)/2 − dz² is −0.02, with z along the axis of Vzz. These counts move charge from anions to cations, so they compare only between sites with like neighbours, and to about 0.03 electron. A positive imbalance makes Vzz more positive, but uneven p orbitals, which aren't counted, often outweigh it.", "Where the asymmetry is near 1, Vzz's sign and axis say little."]}, "run_times": {"this_property": ["r²SCAN single point with electric field gradients (36 atoms, 96 k-points): 22 s on 16 vCPUs (Intel Xeon).", "r²SCAN single point (36 atoms, 96 k-points): 37 s on 16 vCPUs (Intel Xeon).", "Together these used 16 vCPU-minutes."]}}